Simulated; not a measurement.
{"material": "amorphous SiO₂/largely crystalline HfO₂ with an oxide layer of 75% Sc and 25% Sm", "family": "dipole layers between amorphous silica and largely crystalline hafnia", "design": {"dopant": "Sm", "codopant": "Sc", "share": 75}, "added_cations_1e14_per_cm2": {"Sc": 5.44, "Sm": 1.81}, "method": "Learned potentials made this structure. NEP89 quenched the two films, and PET-MAD relaxed them, and then, with every mass set to 25 u, melted the middle of the stack at 5000 K, held it at 3200 K for 4.5 ps, cooled it to 1400 K in 9 ps and then to 100 K, and relaxed it. r²SCAN in our DFT code at 500 eV (PAW, Γ point, dipole correction) then relaxed it for up to 12 steps, towards 0.12 eV/Å. Atoms tagged 0 stayed where the potentials put them, and those tagged 2 moved as one body. The undoped stacks' and crystalline oxides' values were calculated beforehand in our DFT code, with the same PAW files. A threshold shift is the vacuum step of a blank, which is the same stack with a layer of HfO₂, less this stack's. The learned potential is poor for open 4f shells, so it melted Y in place of Sm, and only the DFT relaxation tells the two apart. There Sm is trivalent, with its 4f electrons held in the core, so their levels are left out of the gap.", "check_against_measurements": "This method missed its check: for six elements, differences between mean shifts were 0.32 V off, where 0.25 was allowed and predicting no change gives 0.44. That supports a large change's direction, and not its size. The other quantities are unchecked. Measured with Sc alone, in other stacks: −0.05 V for a whole film of its oxide, with fixed charge taken out (Adachi et al., ECS Transactions 11(4), 157, 2007). No measured shift was compared for Sm.", "limits": "There is no silicon channel, gate metal or fixed charge, and the layer was put at the interface by hand. The potentials have no explicit long-range electrostatics. PET-MAD's energies favour large dipoles more than r²SCAN's do, so it probably exaggerates differences between layers. The slab's free faces can set its gap. The melt's height is fixed by an assumed volume for each oxide, which the added thickness mostly repeats.", "note": "This is one small glass. Its step scatters from glass to glass by 0.6 to 1.2 V, depending on the layer, so only the mean of many is a prediction. A state's shares are as our DFT code divides it among the atoms, and another division would give other shares.", "caution": "Some of these results are doubtful; see the notes after them.", "zero_of_the_shifts": "The blank only adds HfO₂ to HfO₂, which should shift nothing, yet its vacuum step lies 0.26 ± 0.05 V from that of the stack with no layer, for an unknown cause. So the zero of these shifts is unsure by about that much, and those from the blank were mostly more negative than the measured ones. This layer's mean shift is negative from the blank and positive from the stack with no layer, so the calculation doesn't show which way it moves a threshold.", "threshold_shift_of_all_cells_V": {"mean": -0.193, "standard_error": 0.064, "cells": 128, "mean_from_the_stack_with_no_layer": 0.072}, "r2SCAN": {"vacuum_step_hafnia_less_silica_eV": -1.869, "slab_gap_eV": 3.937, "highest_filled_state_shares": {"O": 0.93, "Si": 0.03, "Hf": 0.0, "Sc": 0.01, "Sm": 0.03}, "lowest_empty_state_shares": {"O": 0.39, "Si": 0.0, "Hf": 0.61, "Sc": 0.0, "Sm": 0.0}, "threshold_shift_V": 0.451, "largest_force_left_eV_per_angstrom": 0.092, "dopants": {"Sc": {"effective_coordination_number": 4.72, "oxygen_bond_angstrom": 2.076, "share_of_its_oxygens_on_Si": 0.52, "share_of_its_oxygens_on_Hf": 0.52}, "Sm": {"effective_coordination_number": 5.33, "oxygen_bond_angstrom": 2.321, "share_of_its_oxygens_on_Si": 0.85, "share_of_its_oxygens_on_Hf": 0.31}}, "Si_O_Si_bridges": 38, "oxygens_on_one_Si": 20, "O_O_bonds": 0}, "structure_from_the_learned_potentials": {"cell_angstrom": [10.5, 10.5, 29.0], "elements": "O O O O O O Si O O O O O Si Si O O Si O O Si O O Si Si O O O Si O Si Si O O O O O Si O O O Si O O Si Si Si O Si Si Si Si Si O O Si Si O O O O O Si O O Si O O O O O O O Hf O Hf Hf O Hf Hf Hf O Hf O O O O O O O Hf Hf O Hf Hf O O O O Hf O O O Hf O O O O Hf O O O O O Hf O O O Hf Hf Hf O Hf O O O Hf Hf O O O O O O O O O O Hf Hf O O O Hf O Sc Sm O O Sc O Sc O Sm O O O O Sc O O Sc O Sc O", "tags": "11011101000011110100001111110101011001101010001011111001111110011000000121112121222212212121211121221121211211122111211112222122112212222121112211111111111111111111", "positions_angstrom": [[8.618, 4.542, 10.907], [4.133, 9.089, 12.476], [5.738, 10.232, 6.341], [4.665, 5.833, 11.264], [2.231, 5.546, 10.731], [4.672, 1.329, 10.535], [6.43, 6.566, 7.569], [1.457, 0.396, 16.033], [1.25, 0.537, 7.454], [0.655, 1.933, 5.334], [3.642, 8.702, 6.779], [6.142, 5.999, 9.091], [4.122, 2.773, 16.426], [5.128, 6.792, 10.073], [10.064, 1.306, 9.132], [6.737, 9.647, 12.742], [0.728, 7.141, 7.97], [2.262, 1.895, 9.463], [9.621, 7.134, 5.423], [8.644, 1.46, 8.308], [10.139, 5.967, 7.727], [3.02, 0.403, 5.661], [3.362, 5.0, 11.792], [9.219, 1.616, 13.121], [8.461, 7.309, 11.568], [0.088, 6.08, 12.037], [1.738, 5.108, 16.548], [0.212, 4.567, 16.361], [0.461, 9.756, 5.228], [5.043, 7.698, 14.957], [0.999, 1.764, 8.49], [2.851, 5.339, 13.249], [2.16, 6.698, 7.318], [0.784, 7.349, 9.591], [5.206, 1.713, 13.106], [4.944, 6.432, 6.855], [1.363, 0.512, 5.837], [7.836, 2.531, 9.241], [5.771, 7.402, 13.502], [7.773, 0.113, 8.082], [3.439, 0.778, 9.677], [8.379, 9.39, 5.912], [3.71, 3.429, 11.674], [7.14, 9.61, 6.969], [4.124, 10.233, 6.718], [3.674, 7.267, 7.49], [4.778, 4.202, 16.702], [10.28, 2.947, 6.318], [1.208, 6.759, 11.029], [5.625, 8.532, 12.322], [2.625, 9.471, 12.056], [7.84, 3.1, 10.772], [9.408, 10.499, 13.476], [0.056, 8.493, 7.374], [9.87, 8.713, 5.922], [4.996, 2.436, 11.695], [2.205, 10.379, 13.363], [1.761, 8.042, 11.959], [3.433, 7.488, 14.996], [0.169, 2.267, 13.174], [1.633, 9.473, 19.619], [9.252, 5.818, 6.371], [8.962, 2.128, 6.856], [5.832, 8.057, 10.802], [8.919, 5.799, 11.929], [9.746, 4.379, 5.727], [3.961, 7.389, 9.085], [6.796, 8.162, 7.632], [7.65, 5.815, 6.776], [4.055, 0.388, 8.212], [0.745, 3.134, 7.634], [2.682, 10.115, 10.564], [5.198, 6.706, 22.242], [9.99, 4.25, 17.802], [5.106, 0.523, 18.271], [8.597, 2.692, 16.172], [5.198, 2.822, 23.715], [6.873, 8.378, 19.621], [3.448, 4.118, 23.345], [1.535, 0.396, 18.146], [1.698, 2.823, 23.717], [6.949, 9.369, 23.342], [10.448, 0.34, 21.956], [6.948, 2.869, 21.76], [7.574, 2.181, 17.932], [5.201, 8.074, 23.713], [5.198, 0.015, 23.767], [1.504, 4.227, 19.654], [3.446, 2.868, 21.76], [1.948, 5.857, 18.479], [3.448, 9.369, 23.342], [8.704, 9.422, 19.774], [6.946, 4.118, 23.345], [10.375, 3.035, 19.621], [3.121, 2.652, 15.194], [8.789, 4.21, 19.996], [3.448, 0.341, 21.953], [7.85, 4.512, 16.266], [8.696, 6.705, 22.243], [10.452, 8.119, 21.756], [10.346, 9.582, 17.8], [8.703, 1.628, 20.129], [10.448, 9.366, 23.344], [1.726, 1.681, 19.998], [3.449, 5.591, 21.956], [10.392, 1.658, 18.143], [5.195, 1.988, 19.835], [1.698, 6.705, 22.24], [8.108, 2.135, 14.279], [3.472, 7.162, 17.989], [3.785, 4.855, 18.984], [8.699, 8.074, 23.714], [8.698, 0.015, 23.772], [7.132, 3.076, 19.687], [6.566, 4.733, 18.868], [5.265, 1.541, 16.385], [10.449, 2.866, 21.763], [8.692, 0.373, 18.342], [10.408, 8.256, 19.595], [3.271, 3.11, 19.684], [5.096, 9.645, 19.858], [5.199, 1.455, 22.242], [3.449, 8.118, 21.758], [1.698, 5.264, 23.768], [5.198, 5.265, 23.769], [5.276, 5.862, 17.82], [1.698, 1.455, 22.244], [8.7, 2.824, 23.718], [7.066, 7.106, 18.1], [5.836, 6.689, 15.93], [8.694, 5.264, 23.771], [6.947, 5.591, 21.955], [1.812, 7.024, 20.147], [6.952, 8.119, 21.757], [1.698, 8.073, 23.712], [6.951, 0.343, 21.955], [1.699, 0.014, 23.77], [3.49, 8.423, 19.614], [10.447, 4.119, 23.347], [1.046, 8.448, 15.115], [5.187, 7.079, 20.025], [8.67, 6.973, 20.155], [8.7, 1.456, 22.246], [10.446, 5.591, 21.957], [9.951, 9.541, 15.589], [1.558, 6.433, 14.472], [8.503, 1.924, 11.7], [8.652, 0.524, 16.263], [1.53, 1.795, 14.488], [3.441, 9.968, 17.871], [2.747, 9.441, 15.215], [0.033, 6.756, 18.287], [6.262, 0.604, 14.486], [3.313, 2.166, 17.848], [6.305, 3.28, 11.236], [5.052, 9.334, 15.236], [8.654, 8.159, 14.778], [8.535, 8.757, 12.895], [10.081, 5.741, 15.452], [8.296, 5.403, 13.354], [7.997, 6.133, 15.091], [6.815, 10.011, 18.125], [8.545, 5.704, 18.586], [0.071, 3.088, 15.668]]}, "structure_after_r2SCAN": {"cell_angstrom": [10.5, 10.5, 29.0], "elements": "O O O O O O Si O O O O O Si Si O O Si O O Si O O Si Si O O O Si O Si Si O O O O O Si O O O Si O O Si Si Si O Si Si Si Si Si O O Si Si O O O O O Si O O Si O O O O O O O Hf O Hf Hf O Hf Hf Hf O Hf O O O O O O O Hf Hf O Hf Hf O O O O Hf O O O Hf O O O O Hf O O O O O Hf O O O Hf Hf Hf O Hf O O O Hf Hf O O O O O O O O O O Hf Hf O O O Hf O Sc Sm O O Sc O Sc O Sm O O O O Sc O O Sc O Sc O", "tags": "11011101000011110100001111110101011001101010001011111001111110011000000121112121222212212121211121221121211211122111211112222122112212222121112211111111111111111111", "positions_angstrom": [[8.658, 4.611, 10.747], [4.214, 9.179, 12.337], [5.738, 10.232, 6.341], [4.69, 5.909, 11.283], [2.276, 5.553, 10.698], [4.686, 1.331, 10.525], [6.43, 6.566, 7.569], [1.415, 0.558, 15.828], [1.25, 0.537, 7.454], [0.655, 1.933, 5.334], [3.642, 8.702, 6.779], [6.142, 5.999, 9.091], [4.14, 2.84, 16.188], [5.145, 6.814, 10.052], [10.061, 1.299, 9.132], [6.834, 9.737, 12.522], [0.728, 7.141, 7.97], [2.268, 1.916, 9.451], [9.621, 7.134, 5.423], [8.644, 1.46, 8.308], [10.139, 5.967, 7.727], [3.02, 0.403, 5.661], [3.413, 5.013, 11.769], [9.314, 1.777, 12.947], [8.535, 7.378, 11.364], [0.115, 6.129, 11.965], [1.772, 5.219, 16.326], [0.271, 4.663, 16.105], [0.461, 9.756, 5.228], [5.064, 7.79, 14.77], [0.999, 1.764, 8.49], [2.906, 5.308, 13.227], [2.16, 6.698, 7.318], [0.813, 7.392, 9.571], [5.348, 1.802, 13.046], [4.944, 6.432, 6.855], [1.363, 0.512, 5.837], [7.82, 2.577, 9.151], [5.87, 7.523, 13.355], [7.773, 0.113, 8.082], [3.446, 0.802, 9.661], [8.379, 9.39, 5.912], [3.758, 3.452, 11.596], [7.14, 9.61, 6.969], [4.124, 10.233, 6.718], [3.674, 7.267, 7.49], [4.787, 4.26, 16.503], [10.28, 2.947, 6.318], [1.268, 6.771, 10.97], [5.701, 8.634, 12.166], [2.68, 9.5, 11.997], [7.846, 3.186, 10.655], [9.442, 10.654, 13.348], [0.056, 8.493, 7.374], [9.87, 8.713, 5.922], [5.058, 2.48, 11.634], [2.241, 10.397, 13.287], [1.822, 8.041, 11.939], [3.457, 7.633, 14.739], [0.284, 2.371, 12.879], [1.624, 9.56, 19.351], [9.252, 5.818, 6.371], [8.962, 2.128, 6.856], [5.894, 8.104, 10.672], [8.938, 5.866, 11.769], [9.746, 4.379, 5.727], [3.961, 7.389, 9.085], [6.796, 8.162, 7.632], [7.65, 5.815, 6.776], [4.055, 0.388, 8.212], [0.745, 3.134, 7.634], [2.656, 10.127, 10.505], [5.181, 6.8, 21.976], [10.009, 4.303, 17.523], [5.067, 0.583, 18.022], [8.705, 2.834, 16.042], [5.181, 2.916, 23.449], [6.865, 8.441, 19.355], [3.431, 4.212, 23.079], [1.49, 0.513, 17.897], [1.681, 2.916, 23.452], [6.932, 9.463, 23.077], [10.431, 0.433, 21.691], [6.931, 2.962, 21.495], [7.548, 2.274, 17.705], [5.184, 8.168, 23.447], [5.181, 0.108, 23.501], [1.486, 4.304, 19.393], [3.429, 2.961, 21.494], [1.946, 5.937, 18.237], [3.431, 9.462, 23.077], [8.675, 9.508, 19.546], [6.929, 4.212, 23.079], [10.352, 3.123, 19.357], [3.177, 2.715, 14.942], [8.774, 4.293, 19.716], [3.431, 0.434, 21.688], [7.863, 4.63, 16.121], [8.679, 6.798, 21.977], [10.435, 8.213, 21.491], [10.3, 9.698, 17.588], [8.694, 1.713, 19.878], [10.432, 9.46, 23.078], [1.686, 1.767, 19.726], [3.432, 5.685, 21.69], [10.326, 1.772, 17.842], [5.171, 2.061, 19.577], [1.681, 6.798, 21.975], [8.298, 2.372, 14.126], [3.466, 7.24, 17.739], [3.769, 4.942, 18.771], [8.682, 8.167, 23.448], [8.681, 0.109, 23.506], [7.1, 3.168, 19.43], [6.551, 4.84, 18.663], [5.271, 1.612, 16.198], [10.432, 2.96, 21.497], [8.646, 0.45, 18.112], [10.385, 8.342, 19.328], [3.249, 3.192, 19.418], [5.043, 9.722, 19.59], [5.182, 1.549, 21.977], [3.432, 8.211, 21.492], [1.681, 5.358, 23.502], [5.181, 5.358, 23.504], [5.267, 5.928, 17.587], [1.681, 1.548, 21.979], [8.682, 2.917, 23.452], [7.078, 7.196, 17.824], [5.818, 6.727, 15.714], [8.678, 5.358, 23.505], [6.93, 5.684, 21.69], [1.792, 7.12, 19.89], [6.935, 8.213, 21.492], [1.681, 8.166, 23.446], [6.934, 0.436, 21.689], [1.682, 0.108, 23.505], [3.453, 8.499, 19.348], [10.43, 4.212, 23.081], [1.111, 8.582, 15.184], [5.182, 7.156, 19.767], [8.643, 7.06, 19.886], [8.683, 1.55, 21.98], [10.429, 5.684, 21.691], [9.988, 9.678, 15.362], [1.48, 6.609, 14.188], [8.516, 2.006, 11.565], [8.585, 0.623, 16.028], [1.591, 1.873, 14.245], [3.392, 10.039, 17.538], [2.836, 9.55, 15.216], [0.019, 6.828, 18.047], [6.512, 0.634, 14.406], [3.281, 2.249, 17.594], [6.318, 3.369, 11.122], [5.13, 9.395, 15.151], [8.758, 8.26, 14.48], [8.638, 8.89, 12.613], [10.058, 5.829, 15.258], [8.273, 5.473, 13.168], [7.975, 6.229, 14.886], [6.786, 10.084, 17.885], [8.537, 5.771, 18.296], [0.174, 3.196, 15.408]]}, "notes_on_the_results": {"known_limit": "Where our DFT code holds a lanthanide's 4f shell in the core, it uses pslibrary's PAW files with an added f projector. That projector was set by agreement with VASP, so a repeat in VASP isn't wholly independent. "}, "run_times": ["melt and quench of 2 cells with the learned potential PET-MAD, 64 runs (164 atoms): 2,531 to 5,647 s each on 4 vCPUs (AMD EPYC, Intel Xeon).", "r²SCAN relaxation in our DFT code, 128 runs (164 atoms): 131 to 772 s each on 16 vCPUs (AMD EPYC, Intel Xeon).", "HSE06 single point in our DFT code, 4 runs (164 atoms): 539 to 1,003 s each on 16 vCPUs (AMD EPYC, Intel Xeon)."]}